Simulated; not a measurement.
{"material": "amorphous Ge₄₈Se₂₃Te₂₁S₈", "family": "selector and phase-change alloys", "design": {"base": "Ge", "second": "S", "second_percent": 8, "third": "Te", "third_percent": 21, "fourth": "Se", "fourth_percent": 23}, "nominal_atomic_percent": {"Ge": 48.0, "S": 8.0, "Se": 23.0, "Te": 21.0}, "method": "One cell of this glass, which learned potentials quenched from the melt and DFT then relaxed. One cell's values scatter about the glass's. The melts were cooled under a load, which was chosen to bring six trial glasses near their measured densities. So fast a quench leaves more disorder than a real glass has, and the composition may really crystallise or unmix. VASP then calculated the cells in r²SCAN+rVV10 at one k-point, without spin. A cell counts as relaxed if no force is over 0.15 eV/Å. A learned potential proposes how the ions follow a strain or a field, and directions in which it slides are pinned. That can leave one cell's modulus a fifth too high. The moduli are Voigt's averages, an upper bound. Neighbours are counted within 0.4 Å of the sum of their covalent radii but not across four-membered rings, and their means are over the atoms. The mean bond length averages each kind of bond's median. The formation energy is from the elements' crystals and molecules, whose runs had their own cutoff and k-meshes, with no correction. The electrons' responses are plain r²SCAN's. The spectrum is of independent electrons on a finer mesh, with the empty bands raised by HSE06's shift. Tauc's line is fitted where α is 100,000 to 400,000 per cm. The index is at 1550 nm, from that spectrum alone. The index leaves out the defects' absorption, below the Tauc gap or under 0.25 eV in r²SCAN. A nearly gapless cell's index can be a fifth from the others'.", "check_against_measurements": {"summary": "Against measurements on chalcogenide films and glasses, this method's mean error, and its root-mean-square error in a change, were: density 3% low and 4% (32 cases, and 1 with no value); Young's modulus 14% low and 20% (32 cases); index 7% high and 11% (18 cases); dielectric constant κ 4% high and 24% (8 cases, and 2 with no value); Tauc gap 22% low and 29% (27 cases). Over amorphous materials of all sorts, they were 1% high and 2% for 50 bond lengths, and 1% high and 13% for 53 coordination numbers. Between like materials the Tauc gap did no better than predicting no change. There were too few cases to judge dielectric constant κ. No formation energy or thermal conductivity was compared.", "properties": {"density": {"bar": "met", "least_change_taken_as_resolved": "10%"}, "Young's modulus": {"bar": "missed, with an error in a change of 20%, against a bar of 13% and 44% for predicting no change", "least_change_taken_as_resolved": "22%"}, "refractive index": {"bar": "missed, with an error in a change of 11%, against a bar of 3.5% and 22% for predicting no change", "least_change_taken_as_resolved": "13%"}, "mean bond length": {"bar": "missed, with an error in a change of 2.7% among films, against a bar of 2% and 22% for predicting no change", "least_change_taken_as_resolved": "4%"}, "mean coordination number": {"bar": "missed, with an error in a change of 13% (15% among films), against a bar of 10% and 69% for predicting no change", "least_change_taken_as_resolved": "17%"}}, "failed": {"Tauc gap, between like materials": "an error in a change of 29%, against a bar of 9% and 24% for predicting no change"}}, "atoms_in_the_cell": {"Ge": 48, "S": 8, "Se": 23, "Te": 21}, "density_g_per_cm3": 4.841, "youngs_modulus_gpa": 26.238, "mean_coordination": 2.96, "mean_bond_length_angstrom": 2.569, "formation_energy_ev_per_atom": -0.056, "static_dielectric_constant": 20.318, "refractive_index": 3.638, "tauc_gap_ev": 0.646, "bulk_modulus_gpa": 19.58, "shear_modulus_gpa": 10.276, "electronic_dielectric_constant": 11.701, "hse06_gap_between_levels_at_gamma_ev": 1.146, "failures": [], "structure_from_the_learned_potential": {"cubic_cell_side_angstrom": 14.084, "positions_angstrom": {"Ge": [[4.151, 7.399, 13.304], [3.955, 6.987, 4.598], [0.688, 5.136, 7.043], [6.268, 4.297, 6.324], [9.611, 2.958, 6.375], [12.188, 4.297, 4.572], [8.757, 10.827, 6.638], [13.631, 0.863, 10.604], [6.893, 14.015, 12.831], [5.196, 6.171, 9.78], [13.741, 11.643, 8.367], [6.761, 12.91, 8.582], [1.295, 2.519, 4.953], [7.168, 11.034, 3.428], [0.359, 11.146, 3.069], [1.524, 9.864, 13.677], [3.126, 5.872, 6.754], [11.542, 5.769, 11.136], [1.345, 7.773, 9.367], [9.559, 3.45, 13.241], [12.613, 5.073, 8.92], [12.603, 5.629, 0.751], [3.37, 4.828, 10.894], [7.957, 7.079, 2.644], [7.766, 6.107, 8.672], [13.083, 1.353, 1.897], [1.209, 2.329, 1.062], [7.225, 0.19, 1.157], [9.135, 6.619, 4.999], [3.699, 1.755, 12.424], [12.201, 8.038, 6.399], [11.579, 10.809, 0.965], [11.747, 10.682, 5.223], [11.029, 10.359, 10.534], [12.465, 1.036, 7.277], [2.809, 13.684, 7.265], [4.911, 8.286, 1.383], [6.84, 3.247, 4.035], [3.303, 9.608, 2.757], [3.526, 1.85, 1.998], [1.543, 10.795, 5.394], [8.842, 7.416, 12.696], [3.409, 5.037, 13.379], [9.8, 0.877, 3.074], [13.234, 12.28, 13.795], [3.39, 11.23, 0.669], [9.587, 0.366, 10.675], [6.658, 11.003, 10.295]], "S": [[10.515, 12.161, 6.488], [13.692, 12.021, 6.15], [2.101, 8.013, 12.514], [3.902, 2.701, 10.44], [9.001, 4.283, 4.434], [4.283, 4.077, 7.405], [0.387, 7.445, 6.967], [0.526, 4.63, 4.609]], "Se": [[12.256, 13.333, 9.18], [8.984, 9.678, 4.549], [13.834, 0.952, 4.209], [7.752, 3.585, 8.107], [12.159, 12.128, 3.08], [3.752, 7.636, 8.355], [2.912, 12.849, 5.079], [11.984, 3.601, 2.149], [12.371, 4.236, 12.795], [6.744, 6.685, 6.373], [8.762, 0.089, 8.406], [2.004, 7.645, 3.342], [0.253, 11.087, 12.044], [4.851, 3.119, 0.073], [1.396, 1.725, 12.868], [1.178, 5.344, 10.072], [12.729, 9.584, 8.939], [8.338, 2.242, 1.495], [9.135, 5.287, 11.284], [8.864, 12.766, 2.017], [5.776, 7.7, 11.619], [3.579, 2.757, 4.219], [6.651, 11.817, 6.433]], "Te": [[7.973, 1.053, 5.151], [5.036, 0.698, 7.986], [5.46, 5.907, 2.515], [11.543, 8.21, 12.244], [8.69, 9.554, 9.019], [7.334, 9.342, 1.171], [13.724, 9.13, 1.422], [4.881, 9.433, 4.86], [4.456, 13.366, 12.228], [9.438, 5.871, 0.775], [8.47, 12.13, 11.976], [10.565, 6.16, 7.595], [11.676, 2.57, 9.487], [5.086, 13.839, 2.538], [2.11, 12.019, 9.144], [7.571, 2.085, 11.579], [1.349, 12.896, 1.331], [12.153, 0.36, 12.853], [1.517, 4.944, 1.101], [11.922, 6.89, 3.902], [1.192, 1.804, 7.563]]}}, "structure_relaxed_by_dft": {"cubic_cell_side_angstrom": 14.138, "positions_angstrom": {"Ge": [[4.127, 7.422, 13.277], [4.086, 7.057, 4.493], [0.917, 5.373, 6.96], [6.29, 4.003, 6.331], [9.515, 2.407, 6.64], [12.311, 4.452, 4.681], [8.961, 10.733, 6.885], [13.815, 0.657, 10.794], [6.729, 0.047, 12.941], [5.139, 5.912, 9.784], [13.807, 11.642, 8.373], [6.853, 12.855, 8.669], [1.28, 2.447, 4.964], [7.461, 11.255, 3.141], [0.483, 11.171, 3.095], [1.73, 10.139, 13.659], [3.318, 5.909, 6.643], [11.654, 5.942, 11.075], [1.392, 8.107, 9.07], [9.65, 3.811, 13.21], [13.126, 5.077, 8.836], [12.522, 5.789, 0.791], [3.054, 4.883, 10.87], [8.095, 7.487, 2.773], [7.927, 5.96, 8.557], [12.933, 1.582, 1.883], [1.09, 2.479, 1.248], [7.298, 0.092, 1.2], [9.005, 6.081, 4.914], [3.375, 1.881, 12.492], [11.612, 8.238, 6.271], [11.739, 10.79, 1.017], [11.953, 10.728, 5.293], [11.269, 10.566, 10.781], [12.522, 1.064, 7.36], [2.889, 13.655, 7.253], [5.044, 8.366, 1.225], [6.831, 2.987, 4.027], [3.45, 9.648, 2.642], [3.379, 1.582, 1.837], [1.644, 10.746, 5.468], [8.831, 7.622, 12.639], [3.095, 5.174, 13.358], [9.77, 0.899, 3.21], [13.306, 12.432, 13.922], [3.589, 11.553, 0.74], [9.469, 0.614, 10.856], [6.774, 11.064, 10.5]], "S": [[10.565, 12.204, 6.397], [13.828, 12.081, 6.163], [2.28, 8.375, 12.356], [3.417, 2.702, 10.427], [9.047, 3.763, 4.617], [4.257, 4.006, 7.327], [0.435, 7.609, 6.963], [0.653, 4.666, 4.685]], "Se": [[12.373, 13.364, 9.184], [9.327, 9.097, 5.248], [13.698, 1.057, 4.218], [7.738, 3.398, 8.229], [12.291, 12.104, 3.134], [3.892, 7.579, 8.322], [2.957, 12.843, 5.048], [11.86, 3.826, 2.26], [12.272, 4.338, 12.871], [6.797, 6.405, 6.234], [8.884, 14.136, 8.581], [2.104, 7.746, 3.316], [0.298, 11.36, 12.126], [4.551, 3.327, 14.071], [1.098, 1.884, 13.034], [0.816, 5.874, 10.423], [12.74, 9.636, 9.024], [8.347, 2.18, 1.548], [9.18, 5.423, 11.223], [9.168, 12.854, 1.829], [5.833, 7.451, 11.648], [3.511, 2.343, 4.168], [6.823, 11.644, 6.591]], "Te": [[7.776, 0.756, 5.219], [5.057, 0.591, 8.185], [5.672, 6.064, 2.475], [11.586, 8.334, 12.386], [8.895, 9.675, 9.354], [7.175, 9.782, 0.719], [13.981, 9.231, 1.329], [4.94, 9.519, 4.816], [4.234, 13.517, 12.437], [9.351, 6.136, 0.746], [8.487, 12.408, 12.103], [10.43, 5.844, 7.229], [12.159, 2.625, 9.635], [5.51, 13.235, 2.784], [2.186, 11.808, 8.99], [7.307, 2.181, 11.632], [1.406, 13.069, 1.475], [12.033, 0.24, 12.813], [1.231, 5.116, 1.078], [11.99, 7.016, 3.88], [1.255, 1.712, 7.551]]}}, "run_times": ["melt and quench on a learned NEP in LAMMPS, and an anneal on PET-MAD-S 1.6, 6 runs (100 atoms): 1,401 to 1,432 s each on 4 vCPUs (AMD EPYC).", "r²SCAN+rVV10 relaxation in VASP, 6 runs (100 atoms): 468 to 1,188 s each on 16 vCPUs (AMD EPYC, Intel Xeon).", "r²SCAN response to a field in VASP, 4 runs (100 atoms): 1,997 to 2,566 s each on 16 vCPUs (AMD EPYC).", "r²SCAN+rVV10 force constants in VASP, 4 runs (100 atoms): 430 to 620 s each on 16 vCPUs (AMD EPYC, Intel Xeon).", "r²SCAN+rVV10 elastic constants in VASP, 6 runs (100 atoms): 687 to 1,307 s each on 16 vCPUs (AMD EPYC, Intel Xeon).", "HSE06 levels in VASP, 4 runs (100 atoms): 132 to 246 s each on 16 vCPUs (AMD EPYC, Intel Xeon).", "r²SCAN optical spectrum in VASP, 4 runs (100 atoms): 458 to 880 s each on 16 vCPUs (AMD EPYC)."]}